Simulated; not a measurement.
{"film": "amorphous In–Si–Zn oxide (In:Si:Zn = 3:1:2)", "defect": "an oxygen vacancy", "series": "Oxygen vacancies in amorphous In–Si–Zn oxide (In:Si:Zn = 3:1:2), from site to site", "method": "Plane-wave PAW DFT in our DFT code, at the one k-point (¼, ¼, ¼) and at the film's own fixed lattice. r²SCAN found the structures, with the middle of a smooth cutoff at 330 eV in the searches and then at 540 eV. HSE06, DD-PBE0 and HISS are single points at those structures, at 510 eV. DD-PBE0 has 1/ε∞ = 0.282 of exact exchange, by the film's calculated ε∞, and HISS is a double range-separated hybrid. An even number of electrons was relaxed without spin, and then tested for a lower magnetic state in r²SCAN, but in the hybrids only at saddles with a narrow gap. \"HSE06, relaxed\" is no single point, but has each structure converged again in HSE06. At each charge DFT relaxed starting structures about the site, and for a full shell that stayed there a learned potential proposed more. The lowest form at the site was taken, which needn't be the lowest in the cell. Where hops were searched, it then settled, step by step, into any lower minimum that it reaches with its electrons kept, either over less than 0.2 eV or, if that minimum is no hop away, by a way no higher than its lowest hop. Values are for the settled form unless they say otherwise. A vacancy lies at that O site of the perfect film which is left over when all O are matched to those by the least movement, so it can move while trapped electrons stay on some of the same metals. An ionised one often settles at another site, and its main level then includes that move. Annealing, which wasn't done, would let an ionised one find lower sites and the glass close up further about it, and so raise its levels. Where no other start held two electrons, some moved metals or an O by 1 to 3 Å to make room for them, and how fast such a form arises is unknown. A formation energy has the Fermi level at the conduction edge, counts O from ½O₂ and H from ½H₂ at rest, and has Kumagai and Oba's correction for a charge's images. A level (q/q′) is the Fermi level at which those charges tie. Levels are counted from the same method's conduction edge in the perfect cell, with its atoms at rest, so a negative one is in the gap and a positive one in the band. That edge is at Γ, from a 2×2×2 mesh. Electrons that spread over more than a quarter of the atoms are the band's, and give no value. Atoms' shares and charges, lengths and harmonic wavenumbers are r²SCAN's. A free energy adds the ideal gas and three modes for each atom that comes or goes, and no other change in the film's vibrations or edges. To see whether the glass itself had relaxed, each full shell's form was undone, with any missing O put back in the best of up to 25 holes. A form one hop away wasn't, and may include such a gain. It's the end of one of the lowest few hops, and others may end lower. A metal counts as bonded to O and to H within 2.65 and 2.45 Å for In, 2.15 and 1.95 Å for Si and 2.5 and 2.25 Å for Zn. A bond to O is broken or made if it passes that by 0.15 Å on both sides. Coordinates are in Å from the O, the vacant site, the H or the middle of two H.", "film's_making": "The film is modelled by 6 cubic and periodic cells of 145 atoms, with no surface and no hydrogen of their own. They're fully oxidised (In at +3, Si at +4, Zn at +2), so no cation dopes them, and they have no carriers. A learned potential cooled each from a melt, at 30 K/ps from 1,900 to 700 K, at no pressure. Its cations began mixed at random, and cells so small can't show whether they would separate. r²SCAN relaxed the cells to zero pressure, though a cube keeps a shear stress, mostly of 1 to 2 GPa, and aged them: it put a vacancy (neutral, and +2) or a proton at each O, or a hydride beside each metal atom, relaxed, undid that and relaxed again, and kept forms that were over 0.04 eV lower with no O–O or metal–metal bond. A wider search can still find lower ones. A sputtered or ALD film isn't made so, and its structure may differ.", "known_errors": "A random sample of defects was repeated, across some tens of amorphous oxides of In or Sn with various other cations. At the same structures, 34 r²SCAN levels differed in VASP by 0.03 eV, and 70 formation energies by 0.05 (root mean squares; 2 and 4% of the gap). From each method's conduction edge, 136 levels lay on average 0.53 eV higher in r²SCAN than in the RPA with G₀W₀'s edge, and 0.38 higher in HSE06 (20 and 14% of G₀W₀'s gap). DD-PBE0's and HISS's differed from the RPA's by 2 and 4% of it (root mean squares), though their gaps are 19 and 23% wider. None of those was a one-electron level, or that of a hydroxyl's own search. The following tests are of the same methods in amorphous In–Ga–Zn oxides, and not in this film. At 34 sites r²SCAN's search was repeated with twice the effort and another seed. Of their 60 forms, 49 kept their energy within 0.05 eV. Seven came out lower, by up to 0.4 eV (about 30% of r²SCAN's gap), and four higher, by up to 0.75. Forms in five compositions were relaxed again in cells eight times as large, in r²SCAN at the lower cutoff and with no new search. Some bare vacancies then gave their electrons to the band, and fell by 0.4 to 1.5 eV (30% of r²SCAN's gap or more), so the small cell can hold forms that a film wouldn't. They were all three neutral ones whose filled level lay within 0.3 eV of the conduction edge, three of 13 from there to 0.7, and seven of nine at +1 within 0.6, but none of 13 deeper forms. With electrons kept at the defect, 39 levels moved by 0.05 eV (root mean square; 4% of that gap), and 81 formation energies by 0.06, but 20 others, in which more than five atoms move over 0.5 Å, by 0.18 (15%). Where the ionised vacancy barely stays at its site, how far it settles depends on the search. ", "lab_check": "Nothing that this method gives for defects in this film has been checked against measurements. Against six measured amorphous oxides with Sn or Mg, HSE06's gaps were on average 31% too narrow, and HISS's and DD-PBE0's 12 and 15% off (root mean squares). What follows is of the same method in oxides of In, Ga and Zn alone. We found no measured thermodynamic level or formation energy of this defect in an amorphous film, so those and their trends with composition are unchecked. In crystalline ZnO, each method makes the vacancy deep, with no stable +1 charge, as is observed. Its filled level's depth there was 32% (1.0 eV) less than its absorption peak's energy in HSE06, which misses our bar of 0.8 eV, and 9 to 11% less in DD-PBE0 and HISS. With no bar set, 53 neutral vacancies' filled levels in amorphous InGaZnO₄ were compared with the mean optical depths of states in two sorts of transistor, which were put down to vacancies only by comparison with DFT. On average HSE06's were 17 and 31% too shallow, DD-PBE0's 36 and 13% too deep, and HISS's within 15%. HSE06's gap of amorphous InGaZnO₄ is 21% under measured ones, and DD-PBE0's and HISS's are 8 to 9% over.", "cell": {"atoms": "In30 Si10 Zn20 O85", "side_Å": 12.19, "film's_density_g/cm³": 5.81}, "site": "cell 4, site 87 (In4), an O that was chosen at random, apart from its cell's others", "that_O_in_the_perfect_film": {"its_metals_(and_how_many_O_each_has)": "In at 2.06 Å (5 O), In at 2.09 Å (5 O), In at 2.28 Å (6 O), In at 2.43 Å (6 O)", "Bader_charge_e": -1.29, "electron's_potential_energy_over_the_mean_at_O_eV": -0.24, "atoms_within_3.5_Å_xyz": "O 0.00 0.00 0.00; In 0.13 1.75 -1.09; In 1.65 -1.03 0.78; In -0.97 -1.90 -0.79; In -1.80 0.46 1.56; O -1.96 -1.60 1.04; O -1.32 2.38 0.34; O 0.77 -2.78 -0.06; O 0.25 -1.62 -2.59; O 0.74 -1.66 2.58; O 1.23 0.98 -2.88; O 3.25 0.96 0.04; O -2.77 -1.04 -1.81; O -0.72 1.73 2.95"}, "cell's_gap_eV": {"r²SCAN": 1.38, "HSE06": 2.46, "DD-PBE0": 3.46, "HISS": 3.33, "HSE06, relaxed": 2.53}, "calculated_static_permittivity_in_the_correction": 13.3, "charges": [{"charge": "+2", "starting_structures": "23, of which 23 went to another place or bonding", "has_settled_at_another_O_site": {"its_metals_(and_how_many_O_each_has)": "Zn at 1.97 Å (4 O), In at 2.14 Å (5 O), In at 2.19 Å (6 O), In at 2.32 Å (6 O)", "Bader_charge_e": -1.28, "electron's_potential_energy_over_the_mean_at_O_eV": 0.32}, "from_the_chosen_site_Å": 2.74, "film's_change": {"furthest_move": "O by 2.35 Å", "move_over_0.5_Å": "11 O", "bonds_broken": "7 In–O and 3 Zn–O", "bonds_made": "5 In–O and 2 Zn–O"}, "atoms_within_3.5_Å_xyz": "O -1.79 -0.76 0.15; In 1.69 -0.62 -1.38; O 1.01 -2.08 -0.11; Zn 0.86 1.08 1.90; In -1.91 1.45 -0.06; O 0.00 -0.22 -2.48; O 0.03 2.36 -0.93; O 2.31 1.19 0.53; In -0.36 -2.18 1.60; O 0.55 -0.61 2.66; O -0.80 2.06 1.74; In -1.79 -1.19 -1.96; O -2.44 0.94 -2.09", "formation_energy_eV": {"r²SCAN": 1.79, "HSE06": 1.88, "DD-PBE0": 2.79, "HISS": 2.89, "HSE06, relaxed": 1.93}, "of_which_the_images'_correction_in_r²SCAN_eV": 0.33}, {"charge": "+1", "starting_structures": "2, of which 2 gave electrons to the conduction band", "no_form": "r²SCAN found none here, and the hybrids weren't tried."}, {"charge": "0", "starting_structures": "32, of which 9 gave electrons to the conduction band", "trapped_electrons": {"of_the_highest_filled_level": "In with 3 O has 20% (and gains 0.72 e), In with 4 O has 13% (and gains 0.41 e)", "closest_of_those_metals": "In–In at 2.83 Å, against 3.67 in the perfect film"}, "film's_change": {"furthest_move": "O by 0.89 Å", "move_over_0.5_Å": "3 O and 2 In", "bonds_broken": "3 In–O", "bonds_made": "1 In–O and 1 Zn–O"}, "atoms_within_3.5_Å_xyz": "In 1.48 -0.86 0.25; In 0.36 1.38 -1.06; O -0.91 1.63 0.57; In -1.04 -2.11 -0.88; In -1.52 0.23 2.07; O 0.67 -0.96 2.29; O -1.83 -1.63 1.02; O 0.70 -2.85 0.02; O 0.37 -1.67 -2.54; O -1.27 1.97 -2.39; O -2.76 -1.11 -1.73; O 1.30 0.94 -3.05", "trapped_electrons'_Kohn–Sham_level_eV": {"r²SCAN": -0.86, "HSE06": -1.49, "DD-PBE0": -2.4, "HISS": -2.06, "HSE06, relaxed": -1.55}, "formation_energy_eV": {"r²SCAN": 3.0, "HSE06": 2.66, "DD-PBE0": 2.71, "HISS": 3.04, "HSE06, relaxed": 2.65}}], "level_(+2/0)_from_the_conduction_edge_eV": {"r²SCAN": 0.6, "HSE06": 0.39, "DD-PBE0": -0.04, "HISS": 0.07, "HSE06, relaxed": 0.36}, "stable_charge_at_the_conduction_edge,_before_any_hop": {"r²SCAN": "+2", "HSE06": "+2", "DD-PBE0": "0", "HISS": "+2", "HSE06, relaxed": "+2"}, "those_methods_agree_on_it": false, "notes": ["At charge +2, the film doesn't go back once the defect is undone, but in r²SCAN stays 0.06 eV over where it began."], "note_on_the_runs": "A run of rough relaxations has up to four, with the time of all and the steps of the longest.", "run_times": ["rough r²SCAN relaxations of a search, in our DFT code, 33 runs (144 to 145 atoms): 59 to 2,457 s each on 4 vCPUs (AMD EPYC, Intel Xeon).", "relaxations with a learned potential, and not DFT (144 atoms): 6 s on one shared H100.", "r²SCAN relaxation and single point, in our DFT code, 5 runs (144 to 145 atoms): 158 to 474 s each on 8 vCPUs (AMD EPYC, Intel Xeon).", "single points in HSE06, DD-PBE0, HISS, with the search for lower states, in our DFT code, 2 runs (144 atoms): 495 to 501 s each on 16 vCPUs (AMD EPYC).", "HSE06 relaxation and single point, in our DFT code, 2 runs (144 atoms): 306 to 348 s each on 16 vCPUs (AMD EPYC).", "the molecule O₂ in each method, in our DFT code (2 atoms): 42 s on one H200.", "r²SCAN force constants by finite differences, in our DFT code (145 atoms): 214 s on 8 vCPUs (Intel Xeon).", "single points in HSE06, DD-PBE0, HISS, with the search for lower states, in our DFT code (145 atoms): 36 s on one H100.", "HSE06 relaxation and single point, in our DFT code (145 atoms): 22 s on one H100.", "single points in r²SCAN, HSE06, DD-PBE0, HISS, with the search for lower states, in our DFT code (145 atoms): 92 s on one H100.", "single points in HSE06, with the search for lower states, in our DFT code (145 atoms): 34 s on one H100."]}